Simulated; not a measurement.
{"material": "amorphous SiO₂/largely crystalline HfO₂ with an oxide layer of 75% Zr and 25% Pr", "family": "dipole layers between amorphous silica and largely crystalline hafnia", "design": {"dopant": "Pr", "codopant": "Zr", "share": 75}, "added_cations_1e14_per_cm2": {"Pr": 1.81, "Zr": 5.44}, "method": "Learned potentials made this structure. NEP89 quenched the two films, and PET-MAD relaxed them, and then, with every mass set to 25 u, melted the middle of the stack at 5000 K, held it at 3200 K for 4.5 ps, cooled it to 1400 K in 9 ps and then to 100 K, and relaxed it. r²SCAN in our DFT code at 500 eV (PAW, Γ point, dipole correction) then relaxed it for up to 12 steps, towards 0.12 eV/Å. Atoms tagged 0 stayed where the potentials put them, and those tagged 2 moved as one body. The undoped stacks' and crystalline oxides' values were calculated beforehand in our DFT code, with the same PAW files. A threshold shift is the vacuum step of a blank, which is the same stack with a layer of HfO₂, less this stack's. The learned potential is poor for open 4f shells, so it melted La in place of Pr, and only the DFT relaxation tells the two apart. There Pr is trivalent, with its 4f electrons held in the core, so their levels are left out of the gap.", "check_against_measurements": "This method missed its check: for six elements, differences between mean shifts were 0.32 V off, where 0.25 was allowed and predicting no change gives 0.44. That supports a large change's direction, and not its size. The other quantities are unchecked. No measured shift was compared for Pr. No measured shift was compared for Zr.", "limits": "There is no silicon channel, gate metal or fixed charge, and the layer was put at the interface by hand. The potentials have no explicit long-range electrostatics. PET-MAD's energies favour large dipoles more than r²SCAN's do, so it probably exaggerates differences between layers. The slab's free faces can set its gap. The melt's height is fixed by an assumed volume for each oxide, which the added thickness mostly repeats.", "note": "This is one small glass. Its step scatters from glass to glass by 0.6 to 1.2 V, depending on the layer, so only the mean of many is a prediction. A state's shares are as our DFT code divides it among the atoms, and another division would give other shares.", "caution": "Some of these results are doubtful; see the notes after them.", "zero_of_the_shifts": "The blank only adds HfO₂ to HfO₂, which should shift nothing, yet its vacuum step lies 0.26 ± 0.05 V from that of the stack with no layer, for an unknown cause. So the zero of these shifts is unsure by about that much, and those from the blank were mostly more negative than the measured ones.", "threshold_shift_of_all_cells_V": {"mean": -0.261, "standard_error": 0.068, "cells": 128, "mean_from_the_stack_with_no_layer": 0.004}, "r2SCAN": {"vacuum_step_hafnia_less_silica_eV": -1.838, "slab_gap_eV": 4.031, "highest_filled_state_shares": {"Si": 0.0, "O": 0.96, "Hf": 0.03, "Zr": 0.01, "Pr": 0.0}, "lowest_empty_state_shares": {"Si": 0.0, "O": 0.39, "Hf": 0.58, "Zr": 0.02, "Pr": 0.0}, "threshold_shift_V": -0.467, "largest_force_left_eV_per_angstrom": 0.048, "dopants": {"Pr": {"effective_coordination_number": 5.0, "oxygen_bond_angstrom": 2.418, "share_of_its_oxygens_on_Si": 0.73, "share_of_its_oxygens_on_Hf": 0.27}, "Zr": {"effective_coordination_number": 5.16, "oxygen_bond_angstrom": 2.07, "share_of_its_oxygens_on_Si": 0.31, "share_of_its_oxygens_on_Hf": 0.73}}, "Si_O_Si_bridges": 41, "oxygens_on_one_Si": 14, "O_O_bonds": 0}, "structure_from_the_learned_potentials": {"cell_angstrom": [10.5, 10.5, 29.0], "elements": "Si O Si Si Si O O Si O O Si O O O O O Si O Si O O O O Si O Si Si O O O O Si O O O Si Si Si O O O Si Si Si Si O Si O O O O O O Si O O Si O O O O O O O O O Si O O Si O O Hf Hf O O O O Hf O Hf O O O O O O O Hf O O O O Hf Hf O O O Hf Hf O O Hf Hf O O O Hf O O O O O O O Hf Hf O Hf O O O O O O O O Hf O Hf O Hf Hf O O Hf O Hf O Hf O Hf Hf O Zr O O O Pr O Zr O O Zr O O Zr O O Zr Zr O O Pr O O O", "tags": "00010100000110000111010101100011010000111011011010101100001101001110101121222121112211121121222212212221221122112221221111221112121121122122111111111111111111111111111", "positions_angstrom": [[4.517, 4.554, 6.062], [3.075, 4.313, 6.755], [4.161, 9.939, 6.079], [9.92, 3.114, 11.738], [8.043, 7.101, 6.145], [4.158, 0.624, 10.166], [4.951, 3.144, 5.405], [3.866, 0.668, 8.56], [1.1, 3.578, 8.422], [8.564, 9.489, 8.51], [5.426, 1.963, 6.422], [8.196, 8.09, 10.41], [10.286, 0.055, 13.246], [9.339, 2.092, 8.15], [1.422, 2.11, 6.315], [8.844, 5.83, 5.548], [1.598, 0.598, 6.895], [0.3, 4.237, 12.514], [3.66, 0.662, 11.735], [7.819, 0.154, 10.946], [9.036, 8.365, 6.206], [9.467, 3.452, 15.146], [6.899, 2.22, 6.988], [0.512, 0.265, 11.8], [2.257, 0.732, 8.374], [5.763, 5.601, 11.071], [8.725, 9.61, 10.126], [7.51, 6.721, 7.642], [4.508, 1.939, 7.776], [8.569, 0.456, 6.253], [3.791, 7.367, 14.062], [0.408, 5.848, 12.651], [5.689, 4.797, 7.169], [5.839, 3.025, 13.978], [2.621, 10.382, 5.86], [6.006, 6.187, 7.941], [9.541, 4.578, 6.264], [8.461, 1.982, 6.769], [4.591, 6.498, 11.76], [5.758, 5.937, 9.508], [1.94, 6.341, 12.454], [9.264, 9.726, 7.043], [4.711, 3.452, 12.86], [3.489, 6.219, 12.953], [1.624, 3.633, 6.869], [4.628, 10.274, 12.719], [7.74, 8.216, 14.503], [5.227, 0.574, 5.607], [9.895, 6.503, 11.545], [0.638, 4.596, 6.004], [5.5, 4.065, 11.536], [5.017, 7.252, 7.22], [3.771, 4.671, 13.406], [8.394, 7.098, 11.614], [9.304, 4.631, 7.897], [4.519, 5.859, 5.071], [5.155, 7.275, 5.594], [0.322, 10.137, 7.088], [8.54, 2.83, 12.526], [7.289, 5.88, 11.64], [6.736, 7.377, 5.21], [9.5, 9.879, 17.371], [4.384, 8.617, 5.172], [4.37, 9.854, 7.718], [9.59, 3.729, 10.283], [10.285, 9.83, 10.666], [2.01, 2.284, 16.798], [8.979, 3.137, 5.747], [8.0, 7.928, 12.942], [10.008, 3.449, 8.782], [3.846, 2.192, 12.3], [2.139, 0.075, 11.855], [3.702, 2.9, 22.409], [10.171, 0.05, 15.259], [8.946, 1.489, 21.924], [3.704, 1.528, 23.883], [1.955, 4.018, 22.107], [10.367, 0.313, 19.84], [0.204, 2.903, 22.404], [7.156, 2.653, 20.327], [5.176, 5.68, 19.947], [3.984, 8.342, 16.639], [5.451, 1.489, 21.923], [3.7, 6.787, 23.854], [2.268, 1.113, 17.944], [8.639, 7.216, 18.524], [2.204, 9.441, 19.197], [1.957, 9.274, 22.095], [5.41, 1.917, 19.572], [9.159, 8.615, 15.137], [7.203, 4.348, 23.928], [3.394, 2.342, 20.118], [3.699, 4.345, 23.929], [0.206, 8.158, 22.375], [5.451, 5.496, 23.493], [8.951, 4.015, 22.112], [7.205, 6.872, 15.242], [3.709, 9.584, 23.913], [8.956, 0.233, 23.501], [1.813, 0.77, 19.93], [5.451, 4.016, 22.117], [0.205, 4.348, 23.922], [7.206, 8.154, 22.379], [5.667, 8.798, 19.152], [0.202, 6.788, 23.847], [5.448, 6.743, 21.901], [0.55, 2.715, 20.255], [1.934, 7.348, 19.569], [5.46, 9.272, 22.098], [1.955, 6.747, 21.897], [6.787, 9.125, 17.515], [7.139, 5.489, 20.148], [7.2, 1.53, 23.884], [0.207, 9.585, 23.913], [0.205, 1.529, 23.874], [9.076, 9.232, 19.245], [3.707, 8.155, 22.377], [7.2, 6.788, 23.856], [9.068, 5.894, 19.961], [7.25, 8.487, 20.289], [1.133, 9.126, 15.571], [8.267, 0.774, 15.197], [8.947, 6.744, 21.898], [7.209, 9.585, 23.918], [0.727, 5.596, 19.836], [5.134, 3.87, 18.666], [0.045, 8.054, 20.239], [1.954, 5.496, 23.486], [4.804, 0.042, 19.35], [7.2, 2.902, 22.41], [1.539, 7.631, 17.576], [7.307, 6.348, 17.171], [8.952, 5.496, 23.488], [6.534, 9.332, 14.541], [7.341, 4.387, 16.686], [5.458, 0.234, 23.502], [1.959, 1.491, 21.922], [9.025, 2.055, 19.695], [8.955, 9.273, 22.096], [1.958, 0.234, 23.499], [3.547, 0.034, 15.547], [2.092, 4.149, 19.668], [3.387, 6.413, 16.654], [9.15, 4.114, 19.057], [7.618, 0.453, 17.122], [1.245, 3.499, 17.63], [8.998, 2.008, 17.66], [4.978, 5.385, 16.13], [7.982, 4.568, 14.163], [1.864, 6.001, 15.522], [9.691, 3.827, 17.021], [3.96, 7.717, 20.142], [3.415, 2.886, 16.309], [4.481, 9.227, 14.525], [7.821, 0.377, 19.271], [10.18, 6.266, 14.025], [5.304, 3.503, 16.691], [3.589, 4.85, 20.753], [6.036, 1.714, 17.527], [2.435, 9.613, 17.054], [0.281, 7.155, 15.795], [0.322, 1.826, 11.426], [0.981, 1.502, 15.815], [7.254, 0.887, 12.958], [9.462, 5.883, 16.646], [5.664, 6.825, 18.301], [3.002, 5.718, 18.503]]}, "structure_after_r2SCAN": {"cell_angstrom": [10.5, 10.5, 29.0], "elements": "Si O Si Si Si O O Si O O Si O O O O O Si O Si O O O O Si O Si Si O O O O Si O O O Si Si Si O O O Si Si Si Si O Si O O O O O O Si O O Si O O O O O O O O O Si O O Si O O Hf Hf O O O O Hf O Hf O O O O O O O Hf O O O O Hf Hf O O O Hf Hf O O Hf Hf O O O Hf O O O O O O O Hf Hf O Hf O O O O O O O O Hf O Hf O Hf Hf O O Hf O Hf O Hf O Hf Hf O Zr O O O Pr O Zr O O Zr O O Zr O O Zr Zr O O Pr O O O", "tags": "00010100000110000111010101100011010000111011011010101100001101001110101121222121112211121121222212212221221122112221221111221112121121122122111111111111111111111111111", "positions_angstrom": [[4.517, 4.554, 6.062], [3.075, 4.313, 6.755], [4.161, 9.939, 6.079], [9.942, 2.882, 11.683], [8.043, 7.101, 6.145], [4.205, 0.551, 10.143], [4.951, 3.144, 5.405], [3.866, 0.668, 8.56], [1.1, 3.578, 8.422], [8.564, 9.489, 8.51], [5.426, 1.963, 6.422], [8.307, 7.855, 10.275], [10.395, -0.21, 13.157], [9.339, 2.092, 8.15], [1.422, 2.11, 6.315], [8.844, 5.83, 5.548], [1.598, 0.598, 6.895], [0.348, 3.977, 12.476], [3.715, 0.482, 11.703], [7.884, -0.107, 10.992], [9.036, 8.365, 6.206], [9.624, 3.122, 15.017], [6.899, 2.22, 6.988], [0.574, 0.049, 11.707], [2.257, 0.732, 8.374], [5.794, 5.458, 11.048], [8.784, 9.413, 10.109], [7.51, 6.721, 7.642], [4.508, 1.939, 7.776], [8.569, 0.456, 6.253], [3.794, 7.076, 14.097], [0.44, 5.59, 12.574], [5.689, 4.797, 7.169], [5.938, 2.832, 13.882], [2.621, 10.382, 5.86], [6.006, 6.187, 7.941], [9.541, 4.578, 6.264], [8.461, 1.982, 6.769], [4.625, 6.326, 11.777], [5.78, 5.896, 9.509], [1.972, 6.1, 12.403], [9.264, 9.726, 7.043], [4.777, 3.263, 12.798], [3.507, 5.976, 12.93], [1.624, 3.633, 6.869], [4.694, 10.06, 12.65], [7.821, 7.956, 14.372], [5.227, 0.574, 5.607], [9.953, 6.244, 11.447], [0.638, 4.596, 6.004], [5.516, 3.906, 11.463], [5.017, 7.252, 7.22], [3.808, 4.437, 13.373], [8.475, 6.892, 11.512], [9.304, 4.631, 7.897], [4.519, 5.859, 5.071], [5.155, 7.275, 5.594], [0.322, 10.137, 7.088], [8.565, 2.581, 12.464], [7.323, 5.713, 11.627], [6.736, 7.377, 5.21], [9.634, 9.554, 17.261], [4.384, 8.617, 5.172], [4.37, 9.854, 7.718], [9.589, 3.621, 10.291], [10.362, 9.596, 10.588], [2.146, 1.953, 16.648], [8.979, 3.137, 5.747], [8.136, 7.8, 12.805], [10.008, 3.449, 8.782], [3.902, 1.991, 12.307], [2.204, -0.113, 11.78], [3.829, 2.55, 22.254], [10.279, -0.243, 15.142], [9.072, 1.139, 21.768], [3.831, 1.177, 23.728], [2.082, 3.668, 21.951], [10.485, -0.029, 19.714], [0.33, 2.553, 22.249], [7.282, 2.301, 20.173], [5.33, 5.32, 19.805], [4.092, 8.04, 16.6], [5.578, 1.139, 21.768], [3.827, 6.437, 23.699], [2.369, 0.792, 17.814], [8.758, 6.877, 18.391], [2.313, 9.099, 19.07], [2.084, 8.924, 21.94], [5.539, 1.582, 19.408], [9.214, 8.329, 15.07], [7.33, 3.998, 23.772], [3.53, 2.015, 19.982], [3.826, 3.995, 23.774], [0.333, 7.808, 22.22], [5.578, 5.146, 23.338], [9.078, 3.665, 21.957], [7.285, 6.574, 15.041], [3.836, 9.234, 23.758], [9.082, -0.117, 23.346], [1.924, 0.433, 19.792], [5.578, 3.665, 21.962], [0.332, 3.998, 23.766], [7.332, 7.804, 22.224], [5.761, 8.444, 18.985], [0.329, 6.437, 23.692], [5.575, 6.392, 21.746], [0.686, 2.369, 20.093], [2.062, 6.992, 19.424], [5.587, 8.922, 21.943], [2.082, 6.397, 21.742], [6.924, 8.752, 17.361], [7.285, 5.138, 20.064], [7.327, 1.18, 23.729], [0.334, 9.235, 23.758], [0.332, 1.179, 23.719], [9.196, 8.891, 19.119], [3.834, 7.805, 22.221], [7.327, 6.438, 23.7], [9.2, 5.544, 19.814], [7.348, 8.171, 20.131], [1.229, 8.815, 15.439], [8.362, 0.471, 15.085], [9.074, 6.394, 21.742], [7.336, 9.234, 23.763], [0.862, 5.243, 19.701], [5.262, 3.536, 18.53], [0.166, 7.696, 20.093], [2.081, 5.146, 23.33], [4.932, -0.286, 19.156], [7.327, 2.551, 22.255], [1.614, 7.313, 17.44], [7.433, 6.07, 16.998], [9.079, 5.145, 23.332], [6.603, 9.06, 14.443], [7.43, 4.101, 16.478], [5.585, -0.117, 23.347], [2.086, 1.141, 21.766], [9.154, 1.724, 19.535], [9.082, 8.922, 21.94], [2.085, -0.117, 23.344], [3.633, -0.263, 15.455], [2.234, 3.809, 19.498], [3.445, 6.113, 16.466], [9.27, 3.773, 18.91], [7.728, 0.106, 17.002], [1.381, 3.17, 17.47], [9.127, 1.672, 17.504], [5.04, 5.077, 16.004], [8.097, 4.326, 14.066], [1.873, 5.666, 15.402], [9.83, 3.487, 16.863], [4.087, 7.383, 19.99], [3.556, 2.537, 16.157], [4.554, 8.952, 14.429], [7.945, 0.041, 19.117], [10.169, 6.011, 13.924], [5.433, 3.204, 16.536], [3.704, 4.546, 20.591], [6.165, 1.399, 17.364], [2.516, 9.29, 16.951], [0.336, 6.865, 15.704], [0.332, 1.601, 11.319], [1.113, 1.178, 15.673], [7.264, 0.667, 12.961], [9.526, 5.548, 16.504], [5.824, 6.464, 18.182], [3.106, 5.396, 18.321]]}, "notes_on_the_results": {"known_limit": "Where our DFT code holds a lanthanide's 4f shell in the core, it uses pslibrary's PAW files with an added f projector. That projector was set by agreement with VASP, so a repeat in VASP isn't wholly independent. "}, "run_times": ["melt and quench of 2 cells with the learned potential PET-MAD, 64 runs (167 atoms): 2,138 to 7,939 s each on 4 vCPUs (AMD EPYC, Intel Xeon).", "r²SCAN relaxation in our DFT code, 128 runs (167 atoms): 136 to 1,283 s each on 16 vCPUs (AMD EPYC, Intel Xeon).", "HSE06 single point in our DFT code, 4 runs (167 atoms): 531 to 1,352 s each on 16 vCPUs (AMD EPYC, Intel Xeon)."]}